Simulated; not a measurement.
{"formula": "Y3FeCo6Ni2", "space_group": "R-3m", "property": "magnetic ground state among collinear orders", "method": {"name": "r²SCAN", "program": "dft", "known_error": "On metals of V to Ni other than oxides and halides in our tests, it told rightly whether a magnet has a net moment or is an antiferromagnet in 82 of 96, made strong magnets' net moments 14% too large on average, and gave moments to 13 of 22 that have no magnetic order. Its competing phases and elements may have used any of our builds. Put on one zero, their energies agreed within 0.13 meV per atom in nine of ten, but about one magnetic run in fifty ended in another state."}, "notes": ["The moments are spins alone, and a site's is that within a sphere whose radius is about 0.4 of its atom's shortest bond.", "A label such as Y1 counts that element's sites, in the structure's order.", "Moments that are too large can reverse the polarisation's sign, as they do in iron.", "r²SCAN puts the magnetic metals Cr, Fe and Co too low in energy beside many of their compounds, so one that has been made can seem unstable, most of all where that element is among its competing phases.", "In our tests r²SCAN made most magnetic metals' net moments too large, a few by over half. A weak moment can be several times too large, and even a large one may not be real."], "caution": "Some of these results are doubtful; see the notes after them.", "values": {"magnetic_order": "ferromagnetic", "kind_of_order_is_decided_in_this_method": true, "net_moment_μB_per_formula_unit": 11.05, "magnetisation_T": 0.73, "site_moments_μB": {"Y1": -0.22, "Y2": -0.32, "Fe": 2.79, "Co": 1.72, "Ni": 0.51}, "spin_polarisation_at_fermi_level_percent": -48, "list_of_orders": [{"order": "parallel spins", "energy_meV_per_magnetic_atom": 0}, {"order": "spins opposed in none of the Co–Co pairs at 2.48 Å, none at 2.50 Å, none of the Co–Fe pairs at 2.53 Å and all of the Co–Co pairs at 3.98 Å", "energy_meV_per_magnetic_atom": 19.2}, {"order": "spins opposed in none of the Co–Co pairs at 2.48 Å, 2/3 at 2.50 Å, none of the Co–Fe pairs at 2.53 Å and 2/3 of the Co–Co pairs at 3.98 Å", "energy_meV_per_magnetic_atom": 70}, {"order": "Co opposed to Fe (spins opposed in none of the Co–Co pairs at 2.48 Å, none at 2.50 Å, all of the Co–Fe pairs at 2.53 Å and none of the Co–Co pairs at 3.98 Å)", "energy_meV_per_magnetic_atom": 117}]}, "structure": {"cell": {"a": 4.984, "c": 24.441}, "sites": [["Y", "3a", 0, 0, 0], ["Y", "6c", 0, 0, 0.1391], ["Fe", "3b", 0, 0, 0.5], ["Co", "18h", 0.1673, 0.8327, 0.2519], ["Ni", "6c", 0, 0, 0.3325]], "relaxed_in": "r²SCAN", "starting_structure": "a calculated one from the Open Quantum Materials Database"}, "ground_state": {"method": "r²SCAN", "program": "dft", "energy_above_hull_meV_per_atom": 88}, "notes_on_the_results": {"notes": ["By their coarse meshes of k-points, the list's energies can be several meV off.", "The polarisation is averaged over about 0.1 eV, and is negative since it favours the minority spin.", "The opposed moments on Y are too small to count in the order's name, and over 0.5 μB they would make it ferrimagnetic.", "This is the lowest state found from 13 collinear starts. The list's distances and energies, per Fe or Co or Ni atom, are from rougher runs with fewer k-points, on the structure relaxed from parallel spins. With the two compared states relaxed and with the full k-points, the best other state lies 17.6 meV per Fe or Co or Ni atom higher. The list leaves out further states, from +85 up."]}}